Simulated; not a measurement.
{"formula": "Ba8Ta7O24", "space_group": "P3m1", "property": "relaxed structure and formation energy", "method": {"name": "r²SCAN", "program": "dft", "known_error": "On oxides and halides in our tests, it missed measured formation enthalpies by 0.07 eV per atom and volumes by 1% on average. Its competing phases and elements may have used any of our builds. Put on one zero, their energies agreed within 0.13 meV per atom in nine of ten, but about one magnetic run in fifty ended in another state."}, "notes": ["A learned potential took the relaxation's first steps, and DFT finished it. No distortion of lower symmetry was looked for, except any that an order of spins or orbitals brings, so the crystal may be unstable against one.", "The values with spin–orbit coupling rest on a further run, with no atom moved. All the others leave it out.", "The hull is built from a list of measured and predicted phases of these elements, in the same method. Most of those were relaxed by a learned potential and then loosely by DFT, which in a few left the potential's cell as it was.", "In our tests the cohesive energies of 22 transition metals missed by 0.4 eV per atom on average, and a compound carries its elements' errors in proportion.", "The states at the Fermi level are averaged over about 0.1 eV.", "A label such as Ba1 counts that element's sites, in the structure's order.", "The formation energy is relative to bcc Ba, bcc Ta and O₂ molecules.", "Our list of phases has no other structure of this formula, so none was compared.", "The relaxed crystal is itself among the listed phases, one from the Materials Project."], "values": {"formation_energy_eV_per_atom": -3.218, "energy_above_hull_meV_per_atom": 46, "cohesive_energy_eV_per_atom": 6.81, "band_gap_eV": 0.0, "states_at_fermi_level_per_eV_per_atom": 0.12, "unenhanced_sommerfeld_coefficient_mJ_per_K2_per_mol_of_atoms": 0.27, "density_g_per_cm3": 8.1, "volume_Å3_per_atom": 14.44, "magnetic_order": "none", "formation_energy_with_spin_orbit_eV_per_atom": -3.216, "band_gap_with_spin_orbit_eV": 0.0, "states_at_fermi_level_with_spin_orbit_per_eV_per_atom": 0.11, "dimensions_of_bonding": 3, "is_polar": true, "nearest_neighbours_Å": {"Ta–O": 1.85, "Ba–O": 2.63}, "neighbours": {"Ba1": "12 O (3 at 2.76, 6 at 3.00 and 3 at 3.45 Å) [BaO₁₂ cuboctahedron]", "Ba2, Ba3, Ba5 and Ba6": "12 O at 2.67 to 3.05 Å", "Ba4": "12 O (3 at 2.92, 6 at 2.95 and 3 at 3.12 Å) [BaO₁₂ anticuboctahedron]", "Ba7": "12 O (3 at 2.79, 3 at 2.92 and 6 at 2.93 Å) [BaO₁₂ cuboctahedron]", "Ba8": "12 O (3 at 2.63, 6 at 2.96 and 3 at 3.20 Å) [BaO₁₂ cuboctahedron]", "Ta1, Ta2 and Ta3": "6 O at 1.93 to 2.08 Å [TaO₆ octahedron, angles 86 to 97°]", "Ta4 and Ta5": "6 O (3 at 1.85 to 1.86 and 3 at 2.21 to 2.24 Å) [TaO₆ octahedron, uneven bonds, angles 83 to 100°]", "Ta6 and Ta7": "6 O at 2.03 to 2.08 Å and 1 Ta at 2.55 Å [TaO₆ octahedron, angles 86 to 95°]", "O1": "2 Ta at 1.93 and 2.21 Å (171° apart) and 4 Ba (1 at 2.91, 2 at 2.96 and 1 at 3.45 Å)", "O2, O7 and O8": "2 Ta at 2.02 to 2.08 Å (174 to 178° apart) and 4 Ba at 2.84 to 3.20 Å", "O3 and O6": "1 Ta at 1.85 to 1.86 Å and 4 Ba at 2.63 to 3.00 Å", "O4": "2 Ta at 1.98 and 2.24 Å (173° apart) and 4 Ba (1 at 2.79, 2 at 2.94 and 1 at 3.12 Å)", "O5": "2 Ta at 2.07 and 2.08 Å (76° apart) and 4 Ba (1 at 2.78, 1 at 2.82 and 2 at 2.93 Å)"}, "shortest_distances_of_other_pairs_Å": {"Ba–Ta": 3.41, "Ba–Ba": 3.83}, "lowest_mixture_of_other_formulas": [{"formula": "Ba5Ta4O15", "space_group": "P-3m1", "share_of_atoms": 0.985, "formation_energy_eV_per_atom": -3.315, "structure_is_from": "the Materials Project"}, {"formula": "Ta", "space_group": "P-42_1m", "share_of_atoms": 0.015, "formation_energy_eV_per_atom": -0.01, "lies_below_the_elements_reference": true, "structure_is_from": "the Materials Project"}], "energy_above_that_mixture_meV_per_atom": 46}, "structure": {"cell": {"a": 5.851, "c": 19.003}, "sites": [["Ba", "1a", 0, 0, 0], ["Ba", "1a", 0, 0, 0.2207], ["Ba", "1a", 0, 0, 0.6012], ["Ba", "1b", "1/3", "2/3", 0.0951], ["Ba", "1b", "1/3", "2/3", 0.4864], ["Ba", "1b", "1/3", "2/3", 0.717], ["Ba", "1c", "2/3", "1/3", 0.3503], ["Ba", "1c", "2/3", "1/3", 0.8647], ["Ta", "1a", 0, 0, 0.4133], ["Ta", "1a", 0, 0, 0.7899], ["Ta", "1b", "1/3", "2/3", 0.2904], ["Ta", "1b", "1/3", "2/3", 0.9154], ["Ta", "1c", "2/3", "1/3", 0.1584], ["Ta", "1c", "2/3", "1/3", 0.5327], ["Ta", "1c", "2/3", "1/3", 0.6669], ["O", "3d", 0.1649, 0.8351, 0.8412], ["O", "3d", 0.1679, 0.8321, 0.3542], ["O", "3d", 0.4895, 0.5105, 0.9658], ["O", "3d", 0.4975, 0.5025, 0.2341], ["O", "3d", 0.5053, 0.4947, 0.6002], ["O", "3d", 0.8294, 0.1706, 0.1134], ["O", "3d", 0.8363, 0.1637, 0.4742], ["O", "3d", 0.8375, 0.1625, 0.7228]], "relaxed_in": "r²SCAN", "before_relaxation": {"source": "a calculated one from the Materials Project", "space_group": "P3m1", "cell": {"a": 5.912, "c": 19.185}, "sites": [["Ba", "1a", 0, 0, 0], ["Ba", "1a", 0, 0, 0.2193], ["Ba", "1a", 0, 0, 0.6029], ["Ba", "1b", "1/3", "2/3", 0.0946], ["Ba", "1b", "1/3", "2/3", 0.4868], ["Ba", "1b", "1/3", "2/3", 0.721], ["Ba", "1c", "2/3", "1/3", 0.3494], ["Ba", "1c", "2/3", "1/3", 0.8696], ["Ta", "1a", 0, 0, 0.4138], ["Ta", "1a", 0, 0, 0.7918], ["Ta", "1b", "1/3", "2/3", 0.2902], ["Ta", "1b", "1/3", "2/3", 0.9167], ["Ta", "1c", "2/3", "1/3", 0.158], ["Ta", "1c", "2/3", "1/3", 0.5343], ["Ta", "1c", "2/3", "1/3", 0.6698], ["O", "3d", 0.1646, 0.8354, 0.8442], ["O", "3d", 0.1676, 0.8324, 0.3543], ["O", "3d", 0.4888, 0.5112, 0.9686], ["O", "3d", 0.4971, 0.5029, 0.2336], ["O", "3d", 0.5062, 0.4938, 0.6023], ["O", "3d", 0.8291, 0.1709, 0.1125], ["O", "3d", 0.8363, 0.1637, 0.4755], ["O", "3d", 0.8372, 0.1628, 0.7254]]}}, "notes_on_the_results": {"notes": ["Through its 12 O, each Ba shares faces with 6 to 7 Ba and 4 to 8 Ta, and corners with 9 to 12 Ba and 0 to 3 Ta. Through its 6 O, each Ta shares faces with 7 to 8 Ba and 0 to 1 Ta, and corners with 0 to 3 Ba and 3 to 6 Ta (Ta–O–Ta 171 to 178°).", "No lower state came from starting with parallel or opposed spins. The first, coarse run had moments, which died in the relaxation.", "Its Fermi level lies about 1.2 eV above a gap of about 2.2 eV, with 3 electrons between them for every 39 atoms."]}, "run_times": {"relaxation_and_ground_state": ["The learned potential PET-MAD, first guess at the structure, which DFT may not use (39 atoms): 17 s on 4 vCPUs (AMD EPYC).", "r²SCAN single point, 16 runs (39 atoms): from 38 s (50 k-points, light settings) to 3.9 min (50 k-points, spin-polarised, light settings) on 4 vCPUs, summing to 24 min.", "r²SCAN single point, 4 runs (spin-polarised): from 13 s (39 atoms, 50 k-points, light settings) to 5.0 min (78 atoms, 144 k-points) on 16 vCPUs, summing to 10 min.", "r²SCAN single point, 4 runs: from 4 s (39 atoms, 225 k-points) to 15 s (78 atoms, 144 k-points, spin-polarised) on one H100 GPU, summing to 28 s.", "r²SCAN relaxation (39 atoms, 98 k-points, spin-polarised, 8 steps): 90 s on 16 vCPUs (AMD EPYC).", "r²SCAN relaxation (39 atoms, 98 k-points, spin-polarised, 8 steps): 8 s on one H100 GPU.", "r²SCAN single point with band energies (39 atoms, 98 k-points, bands at 76 k-points): 46 s on 16 vCPUs (AMD EPYC).", "r²SCAN single point with density of states (39 atoms, 50 k-points, 400-point k-mesh for the density of states): 2.1 min on 4 vCPUs (Intel Xeon 6975P-C).", "r²SCAN+SOC single point with density of states (39 atoms, 50 k-points, 400-point k-mesh for the density of states): 7 s on one H100 GPU.", "Together these used 5.1 vCPU-hours and 43 s of an H100."]}}